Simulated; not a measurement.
{"conductor": "Ru (hcp)", "grain_boundary": "asymmetric 70° boundary (10 -6 -4 1)/(8 -6 -2 -9)", "guest": "N", "series": ["N at the asymmetric 70° boundary (10 -6 -4 1)/(8 -6 -2 -9) of Ru (hcp)", "7.94 guests per nm² at the asymmetric 70° boundary (10 -6 -4 1)/(8 -6 -2 -9) of Ru (hcp)"], "method_of_the_energies": "Plane-wave PAW DFT in our DFT code, at 0 K, without vibrations or spin–orbit coupling. The periodic cell has 252 atoms, and two boundaries about 17 Å apart, which an inversion makes alike. r²SCAN relaxed its atoms (to 0.015 eV/Å, on a coarser mesh, and without the program's test for saddles) and its third vector. The energies are single points on a mesh of 20 k-points in the whole zone, in a single layer along the normal, with a Gaussian smearing of 0.15 eV extrapolated to none, and with the search for lower electronic states on. Those in PBEsol and RPBE are on r²SCAN's structures, scaled evenly to each method's own bulk volume. The plane waves fade out smoothly around 540 eV in r²SCAN, 510 eV in PBEsol and 510 eV in RPBE. The segregation energy is the mean cost of moving a guest to the boundary from the perfect crystal, so a negative one favours the boundary. In the perfect crystal the guest has the lowest of 3 forms that r²SCAN relaxed, in holes that a learned potential proposed or in an atom's place. That cell is fixed, and has 144 sites and 66 k-points. Any of the host's atoms that are gained or lost count at the bulk's energy. The clean boundary has the same cutoffs and k-points.", "method_of_the_resistance": "Landauer transmission at zero bias between two semi-infinite perfect crystals, from plane-wave PAW DFT in our DFT code, in r²SCAN, PBEsol and LAK (the meta-GGA of Lebeda, Aschebrock and Kümmel), all on one structure. The junction's potential comes from a slab of 351 atoms, with about 15 Å or more of each crystal, k-points that span 38 Å or more, a Gaussian smearing of 0.1 eV and no search for lower electronic states. Each crystal's potential comes from a bulk run of its own. The plane waves fade out smoothly around 540 eV in r²SCAN, 510 eV in PBEsol and 570 eV in LAK. The conductance per area, G, is averaged over the electrons' energies at 300 K, with the atoms at rest, and is summed over 52 inequivalent k-points in r²SCAN, on a fixed mesh of 10×10. With G₁ and G₂ the perfect crystals' ballistic conductances, the specific resistance is 1/G − (1/G₁ + 1/G₂)/2, a formula that takes the arriving electrons' directions to be randomised. 1 fΩ m² is 10⁻¹⁵ Ω m². The junction is one boundary of the periodic cell, cut midway to the next on each side, and not relaxed again. The program's second, refined self-consistent run was left out.", "structure_found_by": "The clean boundary is the lowest that r²SCAN relaxed after a search on learned potentials. Each of its repeats was given 8 guests. 2 independent searches, and one more from their best, made 3,945 trials on the learned NEP89 and PET-MAD-XS, many with annealing, that varied the guests' places and the host's atoms. The learned PET-MAD ranked the best, and another learned potential annealed the lowest again. r²SCAN relaxed 12 candidates, and this is the lowest that ended soundly, as the relaxation's mesh ranked them. No larger repeat was tried, and the search kept the boundary to a layer about 10 Å thick. The host could rebuild, so the added resistance includes any change of the host's own form, and the segregation energy any gain that the clean boundary's search had missed.", "tests": "For three lone O and C atoms at such boundaries in Ru and Cu, finer meshes at the boundary changed the segregation energy by at most 0.025 eV (2.5%). A finer sum over k-points, with 15 Å of each crystal in place of 11, changed the added resistance by at most 3% of itself. Thicker grains weren't tested with a guest. Without one, grains about 1.7 times as thick changed the resistance by 7% in MoSi2, by 4% in Cu and by under 2% in seven other conductors. On 15 ordered grain boundaries in 11 conductors, 25 Å of each crystal in the slab changed the resistance by at most 0.5%. As a second code, SIESTA with TBtrans repeated 21 of our smaller general boundaries and faults in PBEsol, on the same structures and by the same formula. Of those, 9 had guests, and all were drawn at random. Our DFT code's whole resistance differed from SIESTA's by a median 0.9%, and by at most 19%.", "lab_check": "We found no usable measurement of what a known amount of an impurity adds to a boundary's resistance. On elemental metals' clean boundaries this method missed its lab check, as in earlier studies, since real polycrystals resisted up to several times as much. These energies haven't been compared with measurements.", "geometry": {"chosen": "At random, from the boundaries with unlike planes on the two sides that fit a small periodic cell, are turned by over 15° and lie over 10° from a symmetric one. It stands for a general boundary, but isn't a draw from a real film's.", "lower grain": {"plane": "(10 -6 -4 1)", "along_x": "[0 -1 1 -2]"}, "upper grain": {"plane": "(8 -6 -2 -9)", "along_x": "[-2 -5 7 0]"}, "disorientation_deg": 70, "that_smallest_equivalent_rotation's_axis_from_the_boundary's_normal_deg": 36, "largest_strain_of_either_grain_in_the_plane_percent": 0.14, "r²SCAN_lattice_constants_A": [2.704, 2.704, 4.262]}, "doubts": ["Some of these results are doubtful; see the notes after them."], "guests_per_nm2": 7.94, "segregation_energy_eV": {"r²SCAN": -1.83, "PBEsol": -1.8, "RPBE": -1.69}, "resistance": {"r²SCAN": {"specific_resistance_fOhm_m2": 0.864, "conductance_per_fOhm_m2": 0.6678, "perfect_crystal's_ballistic_conductance_per_fOhm_m2": {"lower grain": 1.48, "upper grain": 1.69}, "percent_of_channels_reflected": {"lower grain": 55.0, "upper grain": 60.4}, "percent_that_must_reflect_for_want_of_a_channel_at_the_same_wavevector_of_this_cell": {"lower grain": 0.0, "upper grain": 12.0}, "change_in_the_resistance_on_every_other_k_point_percent": 0.3}, "PBEsol": {"specific_resistance_fOhm_m2": 0.863, "conductance_per_fOhm_m2": 0.6666, "perfect_crystal's_ballistic_conductance_per_fOhm_m2": {"lower grain": 1.48, "upper grain": 1.68}, "percent_of_channels_reflected": {"lower grain": 54.8, "upper grain": 60.3}, "percent_that_must_reflect_for_want_of_a_channel_at_the_same_wavevector_of_this_cell": {"lower grain": 0.0, "upper grain": 13.0}, "change_in_the_resistance_on_every_other_k_point_percent": 0.1}, "LAK": {"specific_resistance_fOhm_m2": 0.873, "conductance_per_fOhm_m2": 0.6639, "perfect_crystal's_ballistic_conductance_per_fOhm_m2": {"lower grain": 1.48, "upper grain": 1.69}, "percent_of_channels_reflected": {"lower grain": 55.3, "upper grain": 60.7}, "percent_that_must_reflect_for_want_of_a_channel_at_the_same_wavevector_of_this_cell": {"lower grain": 0.0, "upper grain": 12.0}, "change_in_the_resistance_on_every_other_k_point_percent": 0.2}}, "its_range_across_methods_as_percent_of_their_mean": 1.1, "resistivity_that_one_such_boundary_across_a_line_every_10_nm_would_add_uOhm_cm": {"r²SCAN": 8.64, "PBEsol": 8.63, "LAK": 8.73}, "the_clean_boundary": {"r²SCAN_energy_J_m2": 2.21, "specific_resistance_fOhm_m2": {"r²SCAN": 0.76, "PBEsol": 0.763, "LAK": 0.765}}, "added_resistance": {"fOhm_m2": {"r²SCAN": 0.104, "PBEsol": 0.101, "LAK": 0.108}, "as_percent_of_the_clean": {"r²SCAN": 13.7, "PBEsol": 13.2, "LAK": 14.1}, "agreement": "Every method has the resistance rise.", "fOhm_m2_on_every_other_k_point": {"r²SCAN": 0.104, "PBEsol": 0.101, "LAK": 0.107}}, "the_boundary": {"about": "In r²SCAN, against the perfect crystal with as many atoms. An atom is disturbed if its dozen or so nearest neighbours lie, as a root mean square, over 0.26 Å from their places on either side. Those counts, the distances and the holes are of the host's atoms alone. A guest's neighbours reach to 1.25 times its shortest bond to another element, allowing for the atoms' sizes.", "guests": [{"height_over_the_boundary's_plane_A": -1.6, "neighbours_A": [["Ru", 1.93], ["Ru", 2.01], ["Ru", 2.07], ["Ru", 2.08], ["Ru", 2.15]], "Voronoi_volume_A3": 10.7, "Bader_charge_e": -1.04}, {"height_over_the_boundary's_plane_A": 0.1, "neighbours_A": [["Ru", 1.98], ["Ru", 2.02], ["Ru", 2.08], ["Ru", 2.1], ["Ru", 2.15]], "Voronoi_volume_A3": 10.5, "Bader_charge_e": -1.0}, {"height_over_the_boundary's_plane_A": -0.7, "neighbours_A": [["Ru", 1.92], ["Ru", 2.0], ["Ru", 2.01], ["Ru", 2.07]], "Voronoi_volume_A3": 12.1, "Bader_charge_e": -0.99}, {"height_over_the_boundary's_plane_A": 1.0, "neighbours_A": [["Ru", 1.91], ["Ru", 1.97], ["Ru", 1.99], ["Ru", 1.99]], "Voronoi_volume_A3": 10.9, "Bader_charge_e": -0.97}, {"height_over_the_boundary's_plane_A": 0.9, "neighbours_A": [["Ru", 1.94], ["Ru", 2.03], ["Ru", 2.05], ["Ru", 2.08], ["Ru", 2.19]], "Voronoi_volume_A3": 10.2, "Bader_charge_e": -1.06}, {"height_over_the_boundary's_plane_A": 0.1, "neighbours_A": [["Ru", 1.97], ["Ru", 1.97], ["Ru", 2.0], ["Ru", 2.01]], "Voronoi_volume_A3": 11.2, "Bader_charge_e": -0.96}, {"height_over_the_boundary's_plane_A": 0.0, "neighbours_A": [["Ru", 1.96], ["Ru", 1.98], ["Ru", 2.04], ["Ru", 2.05]], "Voronoi_volume_A3": 10.6, "Bader_charge_e": -0.97}, {"height_over_the_boundary's_plane_A": 0.0, "neighbours_A": [["Ru", 1.94], ["Ru", 1.95], ["Ru", 1.99], ["Ru", 2.05]], "Voronoi_volume_A3": 10.6, "Bader_charge_e": -0.98}], "the_guest_in_the_bulk": {"sort": "an added atom", "neighbours_A": [["Ru", 2.01], ["Ru", 2.01], ["Ru", 2.01], ["Ru", 2.01], ["Ru", 2.01], ["Ru", 2.01]], "Voronoi_volume_A3": 8.1, "Bader_charge_e": -1.13}, "with_the_guests": {"repeat's_area_A2": 100.7, "excess_volume_A3_per_A2": 0.71, "disturbed_atoms_per_nm2": 34.7, "thickness_of_their_layer_A": 5.9, "change_in_pairs_within_3.24_A_per_nm2": {"Ru–Ru": -28.8}, "shortest_distances_A": {"Ru–Ru": {"here": 2.45, "in_the_bulk": 2.64}}, "roomiest_hole's_distance_to_its_atoms_A": {"here": 2.32, "in_the_bulk": 1.89}}, "clean": {"repeat's_area_A2": 100.7, "excess_volume_A3_per_A2": 0.29, "disturbed_atoms_per_nm2": 38.7, "thickness_of_their_layer_A": 6.9, "change_in_pairs_within_3.24_A_per_nm2": {"Ru–Ru": -16.9}, "shortest_distances_A": {"Ru–Ru": {"here": 2.39, "in_the_bulk": 2.64}}, "roomiest_hole's_distance_to_its_atoms_A": {"here": 2.11, "in_the_bulk": 1.89}}}, "structure": {"repeat_in_the_plane_A": [[9.7382, 0.0, 0.0], [4.1066, 10.3436, 0.0]], "lower_crystal": {"fills_the_heights_below_A": -0.134, "vectors_A": [[-9.7382, 0.0, 0.0], [-4.1066, -10.3436, 0.0], [-3.7427, -2.0334, 0.2681]], "atoms_A": [["Ru", 5.054, 1.687, -1.586], ["Ru", 3.558, 0.169, -0.022]]}, "atoms_between_A": [["Ru", 3.557, 0.169, -0.03], ["Ru", 10.287, 10.174, 0.03], ["Ru", 3.917, 8.486, 0.244], ["Ru", 6.541, 8.141, 0.291], ["Ru", 9.919, 6.454, 0.526], ["Ru", 2.799, 6.11, 0.563], ["Ru", 6.175, 4.412, 0.771], ["Ru", 8.801, 4.074, 0.82], ["Ru", 2.43, 2.381, 1.04], ["Ru", 5.056, 2.034, 1.079], ["Ru", 8.417, 0.346, 1.33], ["Ru", 1.301, 0.014, 1.373], ["Ru", 8.788, 8.661, 1.603], ["Ru", 11.415, 8.323, 1.652], ["Ru", 5.037, 6.622, 1.865], ["Ru", 7.68, 6.297, 1.911], ["Ru", 11.048, 4.59, 2.125], ["Ru", 3.924, 4.247, 2.15], ["Ru", 7.312, 2.554, 2.381], ["Ru", 9.927, 2.213, 2.416], ["Ru", 3.564, 0.523, 2.671], ["Ru", 6.186, 0.18, 2.738], ["Ru", 6.515, 8.495, 2.928], ["Ru", 3.913, 8.827, 2.939], ["Ru", 9.944, 6.804, 3.207], ["Ru", 2.801, 6.465, 3.253], ["Ru", 6.19, 4.763, 3.447], ["Ru", 8.814, 4.44, 3.482], ["Ru", 5.061, 2.4, 3.713], ["Ru", 2.418, 2.719, 3.739], ["Ru", 8.443, 0.672, 4.02], ["Ru", 1.314, 0.344, 4.059], ["Ru", 8.769, 9.02, 4.248], ["Ru", 11.414, 8.682, 4.367], ["Ru", 5.039, 6.975, 4.503], ["Ru", 7.663, 6.635, 4.552], ["Ru", 3.951, 4.584, 4.782], ["Ru", 11.067, 4.961, 4.844], ["Ru", 7.287, 2.902, 5.02], ["Ru", 9.89, 2.552, 5.112], ["Ru", 3.515, 0.914, 5.313], ["Ru", 6.155, 0.5, 5.436], ["Ru", 6.493, 8.896, 5.645], ["Ru", 3.892, 9.243, 5.66], ["Ru", 9.965, 7.087, 5.945], ["N", 8.268, 8.016, 5.99], ["Ru", 2.843, 6.874, 6.01], ["Ru", 8.818, 4.694, 6.078], ["Ru", 6.207, 5.126, 6.114], ["Ru", 5.068, 2.767, 6.3], ["Ru", 2.396, 3.098, 6.432], ["Ru", 8.454, 0.933, 6.827], ["Ru", 1.384, 0.752, 6.847], ["N", 4.783, 0.797, 6.862], ["Ru", 11.389, 8.913, 7.306], ["Ru", 3.916, 4.916, 7.319], ["N", 6.294, 8.826, 7.576], ["Ru", 10.995, 5.37, 7.605], ["N", 13.204, 9.586, 7.626], ["Ru", 9.893, 3.035, 7.66], ["N", 6.755, 6.212, 7.671], ["N", 3.902, 6.852, 7.711], ["Ru", 7.22, 3.08, 7.78], ["Ru", 8.007, 7.839, 8.121], ["N", 9.929, 8.442, 8.499], ["Ru", 8.404, 5.244, 8.501], ["N", 7.573, 1.374, 8.555], ["Ru", 9.085, 10.283, 8.57], ["Ru", 4.572, 2.609, 8.714], ["Ru", 5.456, 7.504, 8.802], ["Ru", 5.851, 4.933, 8.951], ["Ru", 2.018, 2.135, 9.09], ["Ru", 6.509, 9.945, 9.159], ["Ru", 12.486, 7.079, 9.292], ["Ru", 3.065, 4.488, 9.577], ["Ru", 3.872, 9.505, 9.633], ["Ru", 9.136, 1.794, 9.706], ["Ru", 9.924, 6.755, 9.902], ["Ru", 10.286, 4.136, 10.009], ["Ru", 6.46, 1.429, 10.176], ["Ru", 10.958, 9.106, 10.178], ["Ru", 7.609, 3.818, 10.542], ["Ru", 7.235, 6.435, 10.546], ["Ru", 3.908, 1.05, 10.726], ["Ru", 8.347, 8.805, 10.793], ["Ru", 4.61, 6.065, 11.036], ["Ru", 5.026, 3.424, 11.106], ["Ru", 1.223, 0.69, 11.256], ["Ru", 5.72, 8.448, 11.278], ["Ru", 11.723, 5.693, 11.561], ["Ru", 2.379, 3.048, 11.634], ["Ru", 12.843, 8.052, 11.784], ["Ru", 8.382, 0.282, 11.802], ["Ru", 9.128, 5.336, 12.071], ["Ru", 9.491, 2.689, 12.135], ["Ru", 9.873, 10.308, 12.324], ["Ru", 10.242, 7.704, 12.36], ["Ru", 6.501, 4.96, 12.63], ["Ru", 6.88, 2.32, 12.665], ["Ru", 7.235, 9.918, 12.88], ["Ru", 7.621, 7.325, 12.941], ["Ru", 3.88, 4.572, 13.161], ["Ru", 4.256, 1.95, 13.208], ["Ru", 4.61, 9.578, 13.416], ["Ru", 4.998, 6.96, 13.461], ["Ru", 10.995, 4.207, 13.701], ["Ru", 1.633, 1.577, 13.729], ["Ru", 11.74, 9.194, 13.936], ["Ru", 12.115, 6.591, 13.997], ["Ru", 8.374, 3.845, 14.235], ["Ru", 8.751, 1.221, 14.263], ["Ru", 9.116, 8.831, 14.488], ["Ru", 9.497, 6.218, 14.528], ["Ru", 5.753, 3.471, 14.765], ["Ru", 6.131, 0.851, 14.798], ["Ru", 6.495, 8.462, 15.021], ["Ru", 6.866, 5.849, 15.067], ["Ru", 3.127, 3.106, 15.295], ["Ru", 3.506, 0.487, 15.339], ["Ru", 3.874, 8.09, 15.555], ["Ru", 4.25, 5.482, 15.605], ["Ru", 10.244, 2.741, 15.829], ["Ru", 0.885, 0.119, 15.873], ["Ru", 10.988, 7.723, 16.094], ["Ru", 11.366, 5.111, 16.14], ["Ru", 7.625, 2.363, 16.36], ["Ru", 12.107, 10.094, 16.409]], "upper_crystal": {"fills_the_heights_above_A": 16.52, "vectors_A": [[-9.7382, 0.0, 0.0], [-4.1066, -10.3436, 0.0], [0.7426, 4.988, 0.2679]], "atoms_A": [["Ru", 8.368, 7.356, 16.632], ["Ru", 8.746, 4.74, 16.676]]}}, "notes_on_the_results": {"doubts": ["The host has changed its form, which the added resistance includes. With the guests taken out again, r²SCAN relaxes it to 0.50 eV a repeat above the clean form, where it has 0.734 fΩ m² against the clean form's 0.76.", "Fewer than two of the independent searches ended on a form that r²SCAN puts within 0.03 J/m² of this one, so a lower one may well exist."]}, "run_times": ["search for the boundary's low forms, on the learned potentials NEP89, PET-MAD-XS and PET-MAD, 3 runs: 3,678 to 3,788 s each on 32 vCPUs (AMD EPYC, Intel Xeon).", "anneals by molecular dynamics, and relaxations with a learned potential, and not DFT (252 atoms): 604 s on one shared H100.", "r²SCAN relaxation of a form of the boundary, in our DFT code, 12 runs (252 atoms): 22 to 44 s each on one H100.", "r²SCAN single points of the grains' perfect crystals, in our DFT code, 2 runs (2 atoms): 10 to 12 s each on one H200.", "r²SCAN relaxation of the clean boundary, in our DFT code (236 atoms): 16 s on one H200.", "relaxations of the guest in the perfect crystal's holes, on the learned potential PET-MAD (145 atoms): 69 s on 32 vCPUs (AMD EPYC).", "r²SCAN relaxation of the guest in the perfect crystal, in our DFT code, 3 runs (144 to 145 atoms): 16 to 20 s each on one H200.", "r²SCAN single point of the perfect supercell, in our DFT code (144 atoms): 56 s on 16 vCPUs (AMD EPYC).", "r²SCAN single point of the guest in the perfect crystal, in our DFT code (145 atoms): 98 s on one H200.", "r²SCAN single point of the perfect supercell, in our DFT code (144 atoms): 72 s on one H200.", "PBEsol relaxation of the bulk, in our DFT code (2 atoms): 8 s on 16 vCPUs (AMD EPYC).", "PBEsol single point of the guest in the perfect crystal, in our DFT code (145 atoms): 56 s on one H200.", "PBEsol single point of the perfect supercell, in our DFT code (144 atoms): 40 s on one H200.", "RPBE relaxation of the bulk, in our DFT code (2 atoms): 9 s on 16 vCPUs (AMD EPYC).", "RPBE single point of the guest in the perfect crystal, in our DFT code (145 atoms): 58 s on one H200.", "RPBE single point of the perfect supercell, in our DFT code (144 atoms): 44 s on one H200.", "r²SCAN single point of the bicrystal with its guests, in our DFT code (252 atoms): 137 s on one H100.", "PBEsol single point of the bicrystal with its guests, in our DFT code (252 atoms): 56 s on one H100.", "PBEsol single points of the grains' perfect crystals, in our DFT code (2 atoms): 13 s on one H200.", "RPBE single point of the bicrystal with its guests, in our DFT code (252 atoms): 72 s on one H100.", "RPBE single points of the grains' perfect crystals, in our DFT code (2 atoms): 9 s on one H200.", "r²SCAN single point of the bicrystal, in our DFT code (236 atoms): 90 s on one H200.", "PBEsol single point of the bicrystal, in our DFT code (236 atoms): 50 s on one H200.", "RPBE single point of the bicrystal, in our DFT code (236 atoms): 46 s on one H200.", "r²SCAN transmission in our DFT code, 2 runs (343 to 351 atoms): 337 to 347 s each on one H100.", "PBEsol transmission in our DFT code (351 atoms): 318 s on one H100.", "LAK transmission in our DFT code (351 atoms): 383 s on one H100.", "r²SCAN transmission in our DFT code (343 atoms): 297 s on one H200.", "PBEsol transmission in our DFT code (343 atoms): 279 s on one H200.", "LAK transmission in our DFT code (343 atoms): 324 s on one H200.", "r²SCAN relaxation of the boundary with its guests taken out again, in our DFT code (236 atoms): 31 s on one H100."]}